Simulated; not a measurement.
{"material": "amorphous TiZrO₄ on Ge", "family": "amorphous insulators on silicon, germanium and other cubic channels", "design": {"channel": "Ge", "host": "Ti", "guest": "Zr", "share": 0.5, "nitrogen": 0}, "what": "one cell of amorphous TiZrO₄", "formula": "Ti17Zr17O68", "method": "Quenched from the melt with the learned potential PET-MAD, which also gave the vibrations, and relaxed with its cell in r²SCAN (our DFT code). The gap with vibrations is from one snapshot, so its difference from the gap at rest is noisy. A gap is at Γ. It passes over one filled level for every 20 anions, and up to as many empty ones that are spread over fewer than ten atoms. The optical permittivity is from r²SCAN in VASP.", "check_against_measurements": {"summary": "This method failed its check, against internal photoemission from one group on 12 channels and photoemission from seven groups on silicon. Between channels, a change in the insulator's conduction edge over the channel's valence edge was 0.68 eV off (root mean square), where 0.5 was allowed and predicting no change gives 0.70. A change of insulator was 0.69 eV off for electrons, against 0.64, and 0.87 for holes, against 0.92. Without silica, both were about twice as far off as predicting no change. Against internal photoemission, the conduction edges of insulators other than silica lay 0.5 eV too low on silicon, on average, and 0.5 eV too high on germanium. Barriers for holes were 0.7 eV too high on average, and Al₂O₃'s and HfO₂'s on silicon 0.9 to 2.3 eV too high. Nine of the alloy channels weren't compared, SiGe among them. The channel's gap, which the barrier for electrons subtracts, is unchecked, as are the density, the permittivity and the bonds.", "properties": {}}, "caveats": ["By our own rule, a cell is partly crystallised if its cations' strongest Bragg peak is over half a perfect crystal's. Glassy ones have 0.15 to 0.4 of it, and some lie between.", "The hybrid's gaps of these glasses can miss those of real films by about 2 eV either way. Silica's is 9.9 eV against a measured 8.9 (Afanas'ev and Stesmans, 2000)."], "quench_ps": 14.4, "partly_crystallised": false, "density_g_cm3": 4.299, "optical_permittivity_zz": 4.51, "gap_ev": {"r2scan": 3.381, "hse06": 4.595, "dielectric_dependent_pbe0": 5.087, "dielectric_dependent_pbe0_with_vibrations": 4.92}, "cations": {"Ti": {"anions_around": 5.118, "median_bond_angstrom": 1.901}, "Zr": {"anions_around": 6.588, "median_bond_angstrom": 2.142}}, "largest_force_left_ev_angstrom": 0.023, "structure_from_learned_potential": {"lattice_angstrom": [[11.007, 0.0, 0.0], [0.0, 11.007, 0.0], [0.0, 0.0, 11.007]], "sites_fractional": [["Ti", 0.0101, 0.3567, 0.3733], ["O", 0.2604, 0.0022, 0.1707], ["Zr", 0.3769, 0.8155, 0.8656], ["O", 0.3852, 0.6319, 0.937], ["Zr", 0.0855, 0.8318, 0.8848], ["O", 0.6767, 0.5801, 0.2569], ["O", 0.816, 0.3406, 0.8089], ["Zr", 0.5188, 0.4055, 0.602], ["O", 0.1381, 0.6963, 0.0304], ["O", 0.3284, 0.1836, 0.7996], ["O", 0.4741, 0.6609, 0.2055], ["Ti", 0.7872, 0.4549, 0.6968], ["O", 0.1272, 0.1689, 0.6217], ["O", 0.5125, 0.3801, 0.9502], ["O", 0.3986, 0.2851, 0.5443], ["Zr", 0.1334, 0.0555, 0.2753], ["Zr", 0.6549, 0.769, 0.2197], ["Zr", 0.7477, 0.1745, 0.8133], ["Ti", 0.5251, 0.983, 0.6124], ["Ti", 0.8677, 0.8784, 0.3812], ["O", 0.5751, 0.2652, 0.7355], ["O", 0.7237, 0.1703, 0.3992], ["O", 0.5701, 0.7543, 0.8621], ["O", 0.1511, 0.5018, 0.8562], ["O", 0.7121, 0.8779, 0.0639], ["O", 0.3445, 0.4784, 0.3311], ["O", 0.91, 0.5431, 0.6447], ["O", 0.5091, 0.5688, 0.4907], ["O", 0.8511, 0.1422, 0.9738], ["Ti", 0.3326, 0.6705, 0.115], ["O", 0.0461, 0.195, 0.3826], ["Zr", 0.7967, 0.4895, 0.1306], ["Zr", 0.8645, 0.9989, 0.0889], ["Ti", 0.2563, 0.9027, 0.5354], ["O", 0.4056, 0.4588, 0.7433], ["O", 0.2331, 0.0382, 0.441], ["O", 0.5817, 0.8308, 0.5958], ["Ti", 0.635, 0.0351, 0.3261], ["Ti", 0.0071, 0.2346, 0.0143], ["O", 0.8695, 0.1238, 0.6811], ["Ti", 0.744, 0.325, 0.4149], ["O", 0.7053, 0.3738, 0.5761], ["O", 0.2321, 0.9584, 0.8926], ["Ti", 0.97, 0.1633, 0.5545], ["O", 0.9289, 0.0109, 0.4956], ["O", 0.8044, 0.0135, 0.2582], ["O", 0.1557, 0.3109, 0.0585], ["O", 0.3612, 0.8235, 0.0557], ["Zr", 0.2444, 0.2351, 0.4822], ["Zr", 0.6485, 0.906, 0.8915], ["O", 0.6414, 0.5317, 0.7306], ["O", 0.2169, 0.7372, 0.8066], ["O", 0.532, 0.9125, 0.2254], ["O", 0.5346, 0.0438, 0.4614], ["O", 0.0802, 0.1867, 0.875], ["Zr", 0.1004, 0.4988, 0.0291], ["O", 0.0134, 0.1176, 0.1401], ["O", 0.8527, 0.7679, 0.2489], ["O", 0.1165, 0.8379, 0.5719], ["Zr", 0.0304, 0.6664, 0.5877], ["Ti", 0.4678, 0.7143, 0.56], ["O", 0.3519, 0.7873, 0.4664], ["O", 0.5655, 0.1295, 0.1991], ["O", 0.8816, 0.7917, 0.5253], ["O", 0.6881, 0.5643, 0.0049], ["O", 0.1939, 0.5825, 0.6165], ["O", 0.7225, 0.3212, 0.1235], ["O", 0.991, 0.8737, 0.0488], ["Zr", 0.9106, 0.9204, 0.6728], ["O", 0.1472, 0.3973, 0.4671], ["Ti", 0.1853, 0.0962, 0.7957], ["Ti", 0.2685, 0.5689, 0.7611], ["O", 0.9401, 0.3871, 0.0262], ["Ti", 0.1876, 0.5445, 0.3541], ["O", 0.2781, 0.5054, 0.0928], ["Ti", 0.4708, 0.2433, 0.8611], ["O", 0.6082, 0.165, 0.9459], ["O", 0.0575, 0.9768, 0.7575], ["O", 0.0493, 0.6284, 0.4067], ["Zr", 0.5484, 0.5557, 0.8876], ["O", 0.9526, 0.5929, 0.1209], ["O", 0.9097, 0.3159, 0.5123], ["Zr", 0.3092, 0.3349, 0.1624], ["O", 0.262, 0.223, 0.2974], ["O", 0.9707, 0.7608, 0.7571], ["O", 0.3965, 0.201, 0.0564], ["O", 0.408, 0.6904, 0.7072], ["O", 0.8579, 0.3997, 0.3045], ["O", 0.691, 0.8641, 0.3762], ["O", 0.363, 0.9497, 0.6644], ["Ti", 0.5142, 0.5063, 0.3065], ["O", 0.2133, 0.6825, 0.2484], ["O", 0.5868, 0.3793, 0.3905], ["Ti", 0.5774, 0.2662, 0.0938], ["O", 0.0353, 0.8997, 0.3007], ["O", 0.8158, 0.9454, 0.8341], ["O", 0.4926, 0.3916, 0.1796], ["Zr", 0.425, 0.0095, 0.1057], ["O", 0.6248, 0.0315, 0.7344], ["O", 0.4778, 0.97, 0.9295], ["Zr", 0.0381, 0.7435, 0.1867], ["O", 0.1037, 0.4453, 0.2498]]}, "structure_after_r2scan": {"lattice_angstrom": [[11.087, -0.072, -0.158], [-0.072, 11.073, 0.299], [-0.158, 0.299, 10.873]], "sites_fractional": [["Ti", 0.0097, 0.3528, 0.3712], ["O", 0.2618, 0.0183, 0.1649], ["Zr", 0.3869, 0.8237, 0.8653], ["O", 0.3882, 0.6369, 0.9457], ["Zr", 0.0961, 0.8263, 0.885], ["O", 0.6811, 0.5812, 0.2483], ["O", 0.8118, 0.3432, 0.8298], ["Zr", 0.5263, 0.4039, 0.5959], ["O", 0.1457, 0.6971, 0.0364], ["O", 0.3048, 0.197, 0.8072], ["O", 0.4779, 0.6662, 0.2116], ["Ti", 0.7881, 0.4538, 0.7065], ["O", 0.1223, 0.1556, 0.6249], ["O", 0.5122, 0.4044, 0.9634], ["O", 0.3935, 0.2941, 0.5425], ["Zr", 0.1371, 0.0633, 0.2702], ["Zr", 0.6574, 0.7695, 0.2205], ["Zr", 0.7175, 0.1922, 0.7951], ["Ti", 0.5309, 0.9766, 0.6064], ["Ti", 0.8668, 0.8782, 0.3805], ["O", 0.548, 0.2694, 0.7346], ["O", 0.7226, 0.1761, 0.3951], ["O", 0.5658, 0.7653, 0.8734], ["O", 0.1523, 0.5089, 0.8652], ["O", 0.7228, 0.8578, 0.0649], ["O", 0.3495, 0.4778, 0.334], ["O", 0.9124, 0.5313, 0.6384], ["O", 0.5074, 0.5766, 0.4882], ["O", 0.7901, 0.0645, 0.9401], ["Ti", 0.3351, 0.6756, 0.113], ["O", 0.045, 0.1938, 0.3784], ["Zr", 0.7983, 0.4959, 0.1257], ["Zr", 0.8682, 0.9844, 0.0923], ["Ti", 0.2588, 0.8986, 0.5397], ["O", 0.4003, 0.4447, 0.7615], ["O", 0.2332, 0.0375, 0.4429], ["O", 0.5855, 0.8273, 0.5929], ["Ti", 0.6348, 0.0359, 0.3154], ["Ti", 0.0217, 0.2506, 0.0164], ["O", 0.8576, 0.1231, 0.6854], ["Ti", 0.7519, 0.3228, 0.428], ["O", 0.7136, 0.3419, 0.6048], ["O", 0.2338, 0.9615, 0.8834], ["Ti", 0.9583, 0.1513, 0.5633], ["O", 0.9164, 0.0043, 0.4974], ["O", 0.7979, 0.0169, 0.2538], ["O", 0.1623, 0.3142, 0.0604], ["O", 0.3578, 0.8314, 0.0551], ["Zr", 0.2413, 0.231, 0.4872], ["Zr", 0.6641, 0.9144, 0.8904], ["O", 0.6389, 0.5262, 0.7195], ["O", 0.2314, 0.7414, 0.8037], ["O", 0.5393, 0.9185, 0.2141], ["O", 0.5358, 0.0403, 0.4523], ["O", 0.0586, 0.1873, 0.8744], ["Zr", 0.1012, 0.5089, 0.0411], ["O", 0.0015, 0.1214, 0.1296], ["O", 0.8581, 0.7746, 0.2496], ["O", 0.1189, 0.8361, 0.5745], ["Zr", 0.0357, 0.6573, 0.5862], ["Ti", 0.4697, 0.7129, 0.5624], ["O", 0.3474, 0.7847, 0.471], ["O", 0.5598, 0.1358, 0.1927], ["O", 0.8912, 0.7764, 0.519], ["O", 0.6984, 0.5691, 0.9881], ["O", 0.2016, 0.5812, 0.6199], ["O", 0.7301, 0.3263, 0.1157], ["O", 0.9965, 0.8687, 0.0452], ["Zr", 0.9092, 0.8939, 0.6688], ["O", 0.1465, 0.3927, 0.4709], ["Ti", 0.1681, 0.1011, 0.7988], ["Ti", 0.2718, 0.5707, 0.7712], ["O", 0.9464, 0.396, 0.031], ["Ti", 0.1939, 0.5404, 0.3587], ["O", 0.2805, 0.5071, 0.0992], ["Ti", 0.4395, 0.2854, 0.8595], ["O", 0.5935, 0.1964, 0.9395], ["O", 0.0353, 0.9732, 0.7743], ["O", 0.0587, 0.6322, 0.4008], ["Zr", 0.5497, 0.5724, 0.8772], ["O", 0.9548, 0.6008, 0.1251], ["O", 0.9146, 0.3089, 0.5146], ["Zr", 0.3226, 0.3407, 0.1682], ["O", 0.2614, 0.2277, 0.3015], ["O", 0.9927, 0.742, 0.7549], ["O", 0.3938, 0.2196, 0.0484], ["O", 0.425, 0.6734, 0.7166], ["O", 0.8567, 0.4021, 0.3089], ["O", 0.6946, 0.8605, 0.3772], ["O", 0.3748, 0.9378, 0.6672], ["Ti", 0.5182, 0.5117, 0.3065], ["O", 0.2214, 0.6804, 0.2515], ["O", 0.5999, 0.3953, 0.4151], ["Ti", 0.5826, 0.2788, 0.0828], ["O", 0.0356, 0.9089, 0.2945], ["O", 0.7818, 0.8568, 0.779], ["O", 0.5027, 0.391, 0.1961], ["Zr", 0.4267, 0.0206, 0.0943], ["O", 0.6249, 0.0381, 0.728], ["O", 0.4884, 0.9766, 0.9294], ["Zr", 0.0432, 0.7442, 0.1969], ["O", 0.1056, 0.4481, 0.2505]]}, "run_times": ["r²SCAN and HSE06 on the channel's crystal in our DFT code (8 atoms): 44 s on 16 vCPUs (Intel Xeon).", "melt, quench and vibrations of the glass with PET-MAD, 6 runs (102 atoms): 2,194 to 2,391 s each on 4 vCPUs (AMD EPYC).", "r²SCAN relaxation of the glass in our DFT code, 6 runs (102 atoms): 197 to 499 s each on 16 vCPUs (AMD EPYC, Intel Xeon).", "levels of the glass in our DFT code, once with HSE06 and twice with dielectric-dependent PBE0, 6 runs (102 atoms): 235 to 351 s each on 16 vCPUs (AMD EPYC, Intel Xeon).", "melt and quench of the insulator on the channel with PET-MAD, 10 runs (230 atoms): 621 to 3,960 s each on 16 vCPUs (AMD EPYC, Intel Xeon).", "r²SCAN relaxation of the stack in our DFT code, 10 runs (230 atoms): 264 to 500 s each on 16 vCPUs (AMD EPYC, Intel Xeon)."]}